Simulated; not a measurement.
{"material": "amorphous Si₈₉Zr₁₁ oxynitride with 45% N", "family": "silicate glasses and oxynitrides", "design": {"base": "Si", "second": "Zr", "second_percent": 11, "third": null, "third_percent": 0, "fourth": null, "fourth_percent": 0, "nitrogen": 45}, "nominal_atomic_percent": {"N": 27.91, "O": 34.11, "Si": 33.81, "Zr": 4.18}, "method": "One cell of this glass, which learned potentials quenched from the melt and DFT then relaxed. One cell's values scatter about the glass's. Springs kept the hot anions from pairing. So fast a quench leaves more disorder than a real glass has, and the composition may really crystallise or unmix. VASP then calculated the cells in r²SCAN+rVV10 at one k-point, without spin. A cell counts as relaxed if no force is over 0.15 eV/Å. A learned potential proposes how the ions follow a strain or a field, and directions in which it slides are pinned. That can leave one cell's modulus a fifth too high. The moduli are Voigt's averages, an upper bound. Neighbours are counted within 1.32 times the cation's usual distance to its three nearest anions, and their means are over the cations. The mean bond length averages each kind of bond's median. The formation energy is from the elements' crystals and molecules, whose runs had their own cutoff and k-meshes, with no correction. The electrons' responses are plain r²SCAN's. The spectrum is of independent electrons on a finer mesh, with the empty bands raised by HSE06's shift. Tauc's line is fitted where α is 30,000 to 200,000 per cm, and no gap is given where it ends well below the cells' lowest transitions. The index is at 633 nm, from ε∞ in a finite field, with that spectrum's dispersion.", "check_against_measurements": {"summary": "Against measurements on dense films and bulk glasses of oxides and oxynitrides, this method's mean error, and its root-mean-square error in a change, were: density 1% low and 5% (45 cases); Young's modulus 18% low and 21% (29 cases); index 1% high and 3% (34 cases); dielectric constant κ 3% low and 37% (76 cases); Tauc gap 13% low and 23% (31 cases, and 1 with no value). Over amorphous materials of all sorts, they were 1% high and 2% for 50 bond lengths, and 1% high and 13% for 53 coordination numbers. No formation energy or thermal conductivity was compared.", "properties": {"density": {"bar": "met", "least_change_taken_as_resolved": "12%"}, "Young's modulus": {"bar": "missed, with an error in a change of 21% (23% among films), against a bar of 11% and 64% for predicting no change", "least_change_taken_as_resolved": "26%"}, "refractive index": {"bar": "missed, with an error in a change of 4.1% among films, against a bar of 3.5% and 19% for predicting no change", "least_change_taken_as_resolved": "7%"}, "dielectric constant κ": {"bar": "missed, with an error in a change of 37% (45% among films), against a bar of 15% and 90% for predicting no change", "least_change_taken_as_resolved": "57%"}, "Tauc gap": {"bar": "missed, with an error in a change of 23%, against a bar of 9% and 39% for predicting no change", "least_change_taken_as_resolved": "26%"}, "mean bond length": {"bar": "missed, with an error in a change of 2.7% among films, against a bar of 2% and 22% for predicting no change", "least_change_taken_as_resolved": "4%"}, "mean coordination number": {"bar": "missed, with an error in a change of 13% (15% among films), against a bar of 10% and 69% for predicting no change", "least_change_taken_as_resolved": "17%"}}}, "atoms_in_the_cell": {"N": 28, "O": 34, "Si": 34, "Zr": 4}, "density_g_per_cm3": 2.934, "youngs_modulus_gpa": 131.242, "mean_coordination": 4.105, "mean_bond_length_angstrom": 1.735, "formation_energy_ev_per_atom": -2.07, "bulk_modulus_gpa": 89.589, "shear_modulus_gpa": 52.252, "failures": [], "structure_from_the_learned_potential": {"cubic_cell_side_angstrom": 10.842, "positions_angstrom": {"N": [[4.251, 10.721, 10.375], [8.674, 1.367, 6.456], [0.681, 3.598, 10.001], [7.221, 10.52, 5.213], [3.689, 2.52, 5.908], [10.082, 6.417, 6.121], [0.139, 0.272, 9.994], [5.724, 1.136, 6.978], [5.157, 0.834, 3.883], [0.827, 2.465, 6.988], [5.573, 3.438, 3.433], [1.877, 7.754, 1.665], [7.851, 5.66, 6.855], [4.636, 9.777, 5.232], [6.7, 5.359, 1.513], [8.057, 5.355, 3.99], [6.529, 1.315, 1.498], [10.259, 5.591, 8.598], [6.62, 3.975, 8.652], [9.422, 5.996, 1.384], [10.112, 7.426, 3.523], [8.612, 4.007, 10.432], [4.068, 9.51, 2.229], [7.62, 9.967, 7.762], [9.791, 3.861, 5.843], [3.993, 3.122, 8.718], [4.985, 5.545, 7.624], [9.489, 2.932, 8.452]], "O": [[3.704, 7.455, 6.157], [10.059, 9.77, 1.513], [8.104, 3.522, 2.118], [2.157, 5.41, 3.099], [3.94, 1.738, 1.757], [2.103, 9.536, 8.912], [2.375, 5.107, 0.574], [1.57, 3.219, 4.503], [9.183, 1.319, 0.962], [8.811, 8.517, 5.705], [10.092, 10.832, 4.556], [8.565, 9.897, 10.276], [7.442, 1.467, 9.059], [0.186, 8.294, 10.316], [2.333, 5.444, 6.91], [1.704, 0.593, 5.315], [1.201, 3.219, 1.914], [4.165, 5.107, 5.059], [4.912, 5.33, 10.356], [8.494, 7.65, 8.601], [4.493, 9.311, 7.936], [10.539, 4.708, 3.468], [6.2, 3.776, 5.929], [3.13, 0.806, 8.028], [8.369, 1.551, 3.589], [4.266, 6.393, 1.835], [5.878, 7.768, 0.284], [6.278, 8.1, 6.378], [10.283, 9.43, 8.17], [2.445, 2.126, 10.754], [2.079, 10.629, 1.049], [1.511, 9.803, 3.353], [0.569, 8.864, 5.525], [6.421, 9.472, 2.76]], "Si": [[10.044, 4.192, 9.51], [5.035, 9.943, 3.535], [9.509, 5.918, 3.094], [7.888, 3.026, 9.192], [4.733, 8.636, 6.463], [9.115, 6.468, 7.698], [9.843, 2.525, 6.834], [8.626, 0.622, 4.885], [8.758, 9.256, 8.765], [1.17, 4.139, 3.249], [2.398, 9.361, 2.069], [8.25, 4.874, 0.948], [4.26, 2.005, 7.523], [4.822, 3.623, 5.038], [10.185, 7.857, 5.144], [2.664, 6.237, 1.78], [8.035, 1.783, 2.012], [6.9, 4.468, 2.992], [6.46, 4.806, 7.189], [1.758, 3.611, 0.449], [1.987, 2.157, 5.657], [5.622, 0.368, 5.431], [4.957, 4.433, 9.005], [9.728, 10.784, 0.296], [7.359, 0.802, 7.558], [8.804, 5.163, 5.535], [5.453, 6.258, 0.739], [7.474, 9.18, 6.233], [3.263, 0.822, 0.599], [0.562, 9.53, 9.367], [5.351, 1.872, 2.58], [0.77, 10.259, 4.691], [3.807, 5.879, 6.459], [3.573, 10.251, 8.874]], "Zr": [[10.614, 7.878, 1.396], [0.528, 4.829, 6.978], [1.153, 1.821, 9.05], [5.74, 9.669, 0.889]]}}, "structure_relaxed_by_dft": {"cubic_cell_side_angstrom": 10.848, "positions_angstrom": {"N": [[4.241, 10.716, 10.395], [8.674, 1.371, 6.46], [0.692, 3.595, 10.002], [7.234, 10.522, 5.206], [3.687, 2.534, 5.922], [10.092, 6.415, 6.132], [0.142, 0.274, 9.997], [5.734, 1.148, 6.973], [5.148, 0.837, 3.889], [0.833, 2.468, 6.979], [5.574, 3.44, 3.439], [1.876, 7.757, 1.659], [7.859, 5.674, 6.862], [4.638, 9.789, 5.247], [6.71, 5.37, 1.516], [8.064, 5.355, 3.99], [6.53, 1.329, 1.502], [10.266, 5.598, 8.607], [6.631, 3.969, 8.65], [9.436, 5.992, 1.377], [10.12, 7.427, 3.527], [8.62, 4.004, 10.432], [4.052, 9.52, 2.235], [7.626, 9.972, 7.757], [9.802, 3.859, 5.844], [4.002, 3.114, 8.742], [4.989, 5.539, 7.63], [9.511, 2.929, 8.457]], "O": [[3.701, 7.464, 6.169], [10.051, 9.782, 1.52], [8.101, 3.523, 2.108], [2.16, 5.408, 3.1], [3.932, 1.732, 1.768], [2.102, 9.54, 8.906], [2.377, 5.11, 0.576], [1.574, 3.207, 4.488], [9.191, 1.332, 0.962], [8.82, 8.509, 5.714], [10.102, 10.845, 4.566], [8.574, 9.917, 10.277], [7.461, 1.46, 9.064], [0.192, 8.311, 10.324], [2.343, 5.436, 6.925], [1.713, 0.591, 5.318], [1.193, 3.221, 1.905], [4.174, 5.122, 5.063], [4.926, 5.33, 10.364], [8.503, 7.656, 8.62], [4.501, 9.319, 7.948], [10.544, 4.711, 3.47], [6.218, 3.798, 5.923], [3.137, 0.81, 8.045], [8.376, 1.559, 3.591], [4.269, 6.396, 1.836], [5.89, 7.771, 0.279], [6.279, 8.107, 6.377], [10.286, 9.437, 8.167], [2.445, 2.126, 10.758], [2.059, 10.638, 1.056], [1.487, 9.801, 3.349], [0.573, 8.87, 5.539], [6.394, 9.47, 2.755]], "Si": [[10.059, 4.2, 9.518], [5.006, 9.948, 3.546], [9.514, 5.92, 3.088], [7.903, 3.023, 9.191], [4.733, 8.645, 6.473], [9.123, 6.472, 7.71], [9.853, 2.526, 6.828], [8.633, 0.625, 4.888], [8.757, 9.267, 8.767], [1.168, 4.138, 3.246], [2.386, 9.364, 2.069], [8.257, 4.872, 0.943], [4.268, 2.013, 7.532], [4.827, 3.632, 5.045], [10.199, 7.853, 5.152], [2.663, 6.243, 1.781], [8.039, 1.788, 2.012], [6.899, 4.477, 3.0], [6.472, 4.818, 7.194], [1.764, 3.609, 0.442], [1.992, 2.16, 5.658], [5.634, 0.37, 5.432], [4.968, 4.431, 9.013], [9.735, 10.799, 0.297], [7.363, 0.803, 7.558], [8.809, 5.161, 5.543], [5.461, 6.259, 0.743], [7.483, 9.182, 6.228], [3.255, 0.817, 0.61], [0.562, 9.54, 9.363], [5.35, 1.871, 2.583], [0.772, 10.263, 4.699], [3.814, 5.887, 6.467], [3.575, 10.255, 8.886]], "Zr": [[10.609, 7.887, 1.399], [0.532, 4.836, 6.984], [1.157, 1.818, 9.045], [5.746, 9.671, 0.888]]}}, "run_times": ["melt and quench on the learned potential PET-MAD-S 1.6 (with VASP's single points, to correct its pressure), 6 runs (100 atoms): 5,027 to 7,615 s each on 4 vCPUs (AMD EPYC).", "r²SCAN+rVV10 relaxation in VASP, 6 runs (100 atoms): 261 to 478 s each on 16 vCPUs (AMD EPYC, Intel Xeon).", "r²SCAN response to a field in VASP, 4 runs (100 atoms): 1,221 to 2,014 s each on 16 vCPUs (AMD EPYC).", "r²SCAN+rVV10 force constants in VASP, 4 runs (100 atoms): 396 to 745 s each on 16 vCPUs (AMD EPYC).", "r²SCAN+rVV10 elastic constants in VASP, 6 runs (100 atoms): 489 to 1,071 s each on 16 vCPUs (AMD EPYC, Intel Xeon).", "HSE06 levels in VASP, 4 runs (100 atoms): 92 to 197 s each on 16 vCPUs (AMD EPYC, Intel Xeon).", "r²SCAN optical spectrum in VASP, 4 runs (100 atoms): 380 to 681 s each on 16 vCPUs (AMD EPYC, Intel Xeon)."]}